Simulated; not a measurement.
{"formula": "BaMgInAl2", "space_group": "Imm2", "property": "electric field gradients and quadrupole couplings", "method": {"name": "r²SCAN", "program": "dft", "known_error": "In our tests on 74 crystals, 83 quadrupole couplings of various elements lay typically 10% from the measured ones, and within 25% four times in five, though small ones can be far off."}, "notes": ["The gradients are for atoms at rest. Vzz is the tensor's principal value of largest size. A coupling is the size of eQVzz/h, for the isotope's tabulated quadrupole moment Q (Stone, IAEA, INDC(NDS)-0833, 2021). A site's number counts its element's sites in the structure's order.", "Spin–orbit coupling is left out, which can move the gradients at and beside In. In our tests it moved some heavy elements' by next to nothing, and Bi's in Bi₂Se₃ by over half."], "caution": "Some of these results are doubtful; see the notes after them.", "values": {"sites": {"Ba": {"Vzz_1e21_V_per_m2": 4.52, "asymmetry": 0.09, "isotope": "137Ba", "quadrupole_coupling_size_MHz": 25.8, "highest_NQR_line_MHz": 12.9}, "Mg": {"Vzz_1e21_V_per_m2": -1.22, "asymmetry": 0.33, "isotope": "25Mg", "quadrupole_coupling_size_MHz": 5.85, "highest_NQR_line_MHz": 1.72}, "In": {"Vzz_1e21_V_per_m2": 3.38, "asymmetry": 0.49, "isotope": "115In", "quadrupole_coupling_size_MHz": 63.0, "highest_NQR_line_MHz": 10.3}, "Al1": {"Vzz_1e21_V_per_m2": -0.68, "asymmetry": 0.01, "Vzz_axis": "along b", "isotope": "27Al", "quadrupole_coupling_size_MHz": 2.42, "highest_NQR_line_MHz": 0.726}, "Al2": {"Vzz_1e21_V_per_m2": -1.06, "asymmetry": 0.85, "Vzz_axis": "along c", "isotope": "27Al", "quadrupole_coupling_size_MHz": 3.77, "highest_NQR_line_MHz": 1.02}}}, "structure": {"cell": {"a": 4.651, "b": 4.721, "c": 12.073}, "sites": [["Ba", "2a", 0, 0, 0], ["Mg", "2b", 0, 0.5, 0.2568], ["In", "2a", 0, 0, 0.6161], ["Al", "2a", 0, 0, 0.3845], ["Al", "2b", 0, 0.5, 0.7579]], "relaxed_in": "r²SCAN", "starting_structure": "a calculated one from the Alexandria database"}, "ground_state": {"method": "r²SCAN", "program": "dft", "energy_above_hull_meV_per_atom": 31, "magnetic_order": "none"}, "notes_on_the_results": {"notes": ["By Löwdin's projections, Al1's p orbital along the axis of Vzz holds 0.98 electrons, and the two across it 0.77 each on average; Al2's p orbital along the axis of Vzz holds 0.77 electrons, and the two across it 0.77 each on average. These counts move charge from anions to cations, so they compare only between sites with like neighbours, and to about 0.03 electron. In our tests such counts followed large changes of a gradient, but not always those of about 10%.", "At Ba, Mg and In, a coarser mesh of k-points may change the gradient by up to a quarter, or by 0.04 × 10²¹ V/m² where it is small.", "Where the asymmetry is near 1, Vzz's sign and axis say little."]}, "run_times": {"this_property": ["r²SCAN single point with electric field gradients (5 atoms, 3,087 k-points): 15 s on 16 vCPUs (AMD EPYC).", "r²SCAN single point with electric field gradients (5 atoms, 1,600 k-points): 23 s on 4 vCPUs (AMD EPYC).", "r²SCAN single point (5 atoms, 768 k-points): 19 s on 4 vCPUs (AMD EPYC).", "Together these used 6.8 vCPU-minutes."]}}